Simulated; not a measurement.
{"material": "RhO₂ on InAlP₂(001)", "family": "metallic compounds on III–V and II–VI semiconductors", "design": {"semiconductor": "InAlP2", "face": "(001)", "contact": "RhO2"}, "name": "RhO₂ on InAlP₂(001)", "semiconductor": "InAlP2", "semiconductor_face": "(001)", "contact": "RhO2", "contact_structure": "relaxed from COD 1538934", "contact_space_group": "P4_2/mnm", "spin": "none, so any magnetic order is left out", "terminating_element": null, "segregated_element": null, "method": "Periodic cells of alternating semiconductor and contact, each with two interfaces and its own orientation of the contact, which takes the strain. The learned potential PET-MAD chose each cell's endings and arrangement. Our DFT code then relaxed all but the semiconductor's middle in r²SCAN (with that build's own PAW datasets, at 540 eV). That build's own runs of the bulk crystals set its energies and levels against tables of the crystals' lattices, energies of formation and HSE06 band edges. Those tables and the comparison with measurements were made beforehand, with older builds of our DFT code. The potential searched the cell twice, on slabs with 6 and with 12 Å of the contact, and the first structure was kept unless the second was over 0.02 J/m² lower by that potential. A barrier joins r²SCAN's Fermi level to the bulk's HSE06 band edges through the electrostatic potential in that middle, with spin–orbit coupling in the valence edge. It and the interface energy are means of the cell's two interfaces. The interface energy is against the bulk semiconductor and the strained contact, whose strain energy is the learned potential's, at the chemical potentials given, which are in the middle of any range that is left free, and against the pure element for any added atoms. That with no reservoir has each cell at the potentials that favour it least, of those that the two crystals allow with the difference between the two mixed elements held as given. A relaxation has settled once its forces are under 0.12 eV/Å and the next step promises under 0.03 eV, or once they are under 0.35 eV/Å and two steps have gained under 0.03 eV.", "check_against_measurements": {"summary": "This method failed its comparison with measurements on such contacts. Against 47 published barriers of cleanly laid contacts on III–V crystals, nearly all pure metals and two on an antimony-covered face, it was 0.30 eV off (root mean square), and 0.19 eV too low on average. The difference between two contacts on one crystal was 0.22 eV off, which is worse than the 0.17 eV of predicting none, though the difference between two semiconductors under one metal did beat that. These compounds, the ordered alloys and interface energies are unchecked. So these values are this method's, and aren't known to be a real contact's.", "properties": {}}, "notes": ["every interface is clean and at 0 K; the search lets the outer 3 to 4 Å of each crystal mix, which for a reactive metal can take up most or all of the contact, as that may be only 11 Å thick", "the search is short and can miss the lowest arrangement, and the barriers have no image lowering or band bending", "the k-mesh is shifted to leave out the zone's centre, so states at a band's very edge aren't sampled; a negative barrier means that the Fermi level lies in the band, and its size is rough", "VASP supplied the band edges' small steps from the k-mesh to the true extrema, and the spin–orbit shift", "the two mixed elements' chemical potentials differ as the energies of formation of InP and AlP do, or as nearly as the contact allows", "InAlP₂ is an ordered crystal, which stands for the alloy with equal parts"], "caution": "Some of these results are doubtful; see the notes after them.", "electron_barrier_eV": 1.59, "hole_barrier_eV": 0.64, "hse06_band_gap_eV": 2.23, "interface_energy_J_per_m2": -4.35, "interface_energy_with_no_reservoir_J_per_m2": -3.13, "values_are": "means over the cells", "cells_without_a_result": 0, "barrier_standard_error_eV": 0.16, "barrier_standard_error_is": "from the difference between a cell's two interfaces", "chemical_potentials_against_the_elements_eV": {"In": -0.36, "Al": -1.1, "P": -0.36, "Rh": -1.43, "O": -0.71}, "cells": [{"contact_face": "(100)", "contact_strains_percent": [-0.0, -3.1], "area_angstrom2": 80.5, "formula": "Al26In20O86P40Rh36", "electron_barrier_eV": 1.59, "hole_barrier_eV": 0.64, "interface_energy_J_per_m2": -4.35, "rough_electron_barriers_at_the_semiconductors_upper_and_lower_faces_from_the_field_in_its_middle_eV": [1.43, 1.74], "depth_of_the_deepest_atom_whose_bonding_differs_from_the_bulks_angstrom": 4.4, "k_mesh": [4, 4, 1], "largest_force_eV_per_angstrom": 0.133, "relaxation_settled": true, "thickest_mixed_layer_angstrom": 4.0, "contact_atoms": 122, "contact_atoms_over_3.6_angstrom_from_the_semiconductors": 60, "structure_from_the_learned_potential": {"lattice_angstrom": [[4.012, 8.024, 0.0], [-8.024, 4.012, 0.0], [-3.013, -2.213, 40.024]], "species": ["O", "O", "O", "O", "O", "O", "O", "O", "O", "O", "O", "O", "Rh", "Rh", "Rh", "Rh", "Rh", "Rh", "O", "O", "O", "O", "Al", "Al", "Al", "Al", "O", "O", "O", "O", "O", "O", "O", "P", "Al", "O", "P", "P", "P", "P", "O", "In", "In", "In", "In", "In", "P", "P", "P", "P", "P", "Al", "Al", "Al", "Al", "Al", "P", "P", "P", "P", "P", "In", "In", "In", "In", "In", "P", "P", "P", "P", "P", "Al", "Al", "Al", "Al", "Al", "P", "P", "P", "P", "P", "In", "In", "In", "In", "In", "P", "P", "P", "P", "P", "Al", "Al", "Al", "Al", "Al", "P", "P", "P", "P", "P", "In", "In", "In", "In", "In", "P", "P", "P", "P", "P", "O", "O", "Al", "Al", "O", "Al", "O", "O", "O", "O", "Al", "O", "O", "Al", "O", "O", "Al", "O", "O", "Rh", "Rh", "Rh", "Rh", "Rh", "Rh", "O", "O", "O", "O", "O", "O", "O", "O", "O", "O", "O", "O", "Rh", "Rh", "Rh", "Rh", "Rh", "Rh", "O", "O", "O", "O", "O", "O", "O", "O", "O", "O", "O", "O", "Rh", "Rh", "Rh", "Rh", "Rh", "Rh", "O", "O", "O", "O", "O", "O", "O", "O", "O", "O", "O", "O", "Rh", "Rh", "Rh", "Rh", "Rh", "Rh", "O", "O", "O", "O", "O", "O", "O", "O", "O", "O", "O", "O", "Rh", "Rh", "Rh", "Rh", "Rh", "Rh"], "cartesian_positions_angstrom": [[-1.958, 9.429, -17.244], [0.778, 8.152, -17.209], [-1.227, 4.152, -17.198], [-4.566, 10.765, -17.232], [-6.569, 6.753, -17.22], [-3.941, 5.451, -17.209], [-6.247, 4.108, -16.498], [-4.23, 8.171, -16.471], [-3.5, 2.9, -16.262], [1.152, 5.558, -16.235], [-0.834, 1.564, -16.233], [-1.543, 6.918, -16.137], [-1.503, 10.54, -15.784], [-5.922, 7.733, -15.746], [-3.936, 11.775, -15.742], [-3.556, 6.568, -15.726], [1.289, 9.159, -15.627], [-0.735, 5.15, -15.592], [-0.536, 9.061, -14.771], [2.315, 7.661, -14.756], [0.348, 3.652, -14.714], [-2.552, 5.122, -14.668], [1.532, 6.162, -14.551], [-3.266, 3.566, -14.551], [-0.442, 2.141, -14.51], [-1.281, 7.574, -14.328], [-4.954, 3.579, -14.16], [-5.293, 8.944, -14.032], [-2.115, 2.352, -14.019], [-0.115, 6.297, -13.983], [-3.056, 7.804, -13.998], [-7.444, 4.838, -14.007], [-3.261, 10.18, -13.219], [-3.964, 8.819, -13.164], [-6.388, 3.718, -13.161], [-4.271, 8.348, -11.792], [-0.981, 7.989, -11.382], [1.204, 8.09, -11.372], [-5.29, 4.086, -11.184], [0.465, 3.993, -11.155], [-1.043, 3.995, -10.516], [1.812, 5.97, -9.977], [-6.175, 6.069, -9.984], [-1.898, 10.012, -9.96], [-1.83, 6.088, -9.805], [-2.038, 1.961, -9.768], [-4.048, 9.997, -8.491], [-4.02, 6.074, -8.419], [-0.024, 1.947, -8.206], [-4.038, 2.063, -8.177], [0.039, 6.026, -8.089], [-4.003, 8.048, -7.094], [-4.017, 11.943, -7.046], [-4.027, 4.099, -7.022], [-0.006, 3.983, -6.942], [0.016, 8.065, -6.921], [-6.032, 4.014, -5.702], [2.044, 3.997, -5.697], [2.043, 8.012, -5.663], [-2.032, 4.02, -5.671], [-2.036, 8.042, -5.688], [-2.006, 10.03, -4.14], [-6.018, 6.018, -4.14], [2.006, 6.018, -4.14], [-2.006, 2.006, -4.14], [-2.006, 6.018, -4.14], [-0.0, 10.03, -2.588], [-4.012, 6.018, -2.588], [-4.012, 10.03, -2.588], [-0.0, 2.006, -2.588], [0.0, 6.018, -2.588], [-4.012, 4.012, -1.294], [-4.012, 8.024, -1.294], [0.0, 0.0, -1.294], [0.0, 4.012, -1.294], [0.0, 8.024, -1.294], [-6.018, 4.012, 0.0], [2.006, 4.012, 0.0], [2.006, 8.024, 0.0], [-2.006, 4.012, 0.0], [-2.006, 8.024, 0.0], [-2.006, 10.03, 1.552], [-6.018, 6.018, 1.552], [2.006, 6.018, 1.552], [-2.006, 2.006, 1.552], [-2.006, 6.018, 1.552], [-0.0, 10.03, 3.104], [-4.012, 6.018, 3.104], [-4.012, 10.03, 3.104], [-0.0, 2.006, 3.104], [0.0, 6.018, 3.104], [-4.012, 4.012, 4.398], [-4.012, 8.024, 4.398], [0.0, 0.0, 4.398], [0.0, 4.012, 4.398], [0.0, 8.024, 4.398], [-5.989, 4.009, 5.741], [1.991, 4.053, 5.64], [2.011, 8.032, 5.668], [-2.011, 4.051, 5.733], [-2.014, 8.102, 5.608], [-2.042, 6.178, 7.199], [-1.92, 2.006, 7.299], [-6.005, 6.114, 7.257], [-1.999, 10.015, 7.354], [1.908, 6.057, 7.282], [-4.111, 9.374, 8.538], [0.054, 9.542, 8.69], [0.116, 1.688, 8.757], [-0.167, 6.203, 8.907], [-3.923, 5.896, 9.05], [-3.99, 4.417, 9.45], [-0.547, 4.86, 9.7], [0.362, 3.466, 10.185], [0.239, 7.882, 10.544], [-3.746, 6.77, 10.362], [-3.84, 3.024, 10.656], [1.84, 4.001, 10.955], [-1.488, 10.771, 11.193], [3.825, 8.087, 11.239], [1.122, 9.482, 11.256], [-4.515, 8.403, 10.596], [-0.452, 2.879, 11.722], [1.352, 6.938, 11.723], [-6.562, 3.967, 11.787], [-3.856, 9.326, 11.902], [-1.068, 8.02, 11.799], [-1.229, 1.321, 11.82], [-5.804, 5.494, 11.898], [-3.101, 4.11, 11.903], [3.187, 6.852, 12.753], [-2.046, 9.537, 12.762], [-4.029, 5.639, 12.817], [1.362, 3.055, 12.804], [-1.382, 4.354, 12.886], [0.554, 8.316, 12.956], [-4.874, 7.27, 13.51], [-2.937, 11.245, 13.427], [2.493, 8.665, 13.478], [-2.24, 5.926, 13.556], [0.43, 4.623, 13.549], [-0.31, 9.911, 13.609], [-2.595, 8.538, 14.33], [2.721, 5.854, 14.339], [0.779, 1.927, 14.311], [-1.923, 3.213, 14.324], [-4.581, 4.602, 14.34], [0.071, 7.211, 14.415], [-3.729, 2.991, 15.111], [-1.722, 6.975, 15.135], [-6.387, 4.345, 15.116], [-4.387, 8.316, 15.11], [-1.0, 1.682, 15.148], [0.96, 5.633, 15.137], [-1.511, 10.77, 15.884], [-3.514, 6.74, 15.9], [3.849, 8.08, 15.874], [1.844, 4.051, 15.893], [1.188, 9.421, 15.883], [-0.839, 5.394, 15.916], [-3.162, 4.08, 16.651], [-1.162, 8.096, 16.657], [-5.852, 5.396, 16.668], [-3.835, 9.425, 16.647], [-0.492, 2.739, 16.683], [1.517, 6.746, 16.667], [-4.048, 5.65, 17.43], [-2.04, 9.673, 17.424], [1.303, 2.978, 17.431], [3.311, 6.996, 17.419], [-1.378, 4.318, 17.444], [0.635, 8.336, 17.427], [-0.245, 9.92, 18.197], [-2.257, 5.902, 18.21], [-2.925, 11.246, 18.194], [-4.931, 7.227, 18.2], [2.426, 8.572, 18.195], [0.418, 4.559, 18.204], [-4.594, 4.555, 18.96], [-2.587, 8.568, 18.958], [0.753, 1.887, 18.964], [2.764, 5.9, 18.954], [-1.928, 3.221, 18.968], [0.079, 7.239, 18.959], [-3.712, 2.984, 19.752], [-1.706, 6.997, 19.755], [-6.385, 4.312, 19.727], [-4.376, 8.325, 19.728], [-1.046, 1.641, 19.731], [0.965, 5.663, 19.728], [-1.501, 10.74, 20.482], [-3.515, 6.709, 20.488], [3.854, 8.085, 20.482], [1.849, 4.08, 20.472], [1.162, 9.403, 20.485], [-0.841, 5.392, 20.486], [-3.178, 4.052, 21.33], [-1.166, 8.075, 21.319], [-5.839, 5.375, 21.274], [-3.819, 9.4, 21.268], [-0.523, 2.728, 21.272], [1.491, 6.748, 21.272], [-4.038, 5.669, 22.066], [-2.012, 9.702, 22.044], [1.297, 2.975, 21.976], [3.311, 6.988, 21.997], [-1.364, 4.349, 22.047], [0.646, 8.368, 22.053]]}, "structure_relaxed_in_r2scan": {"lattice_angstrom": [[4.012, 8.024, 0.0], [-8.024, 4.012, 0.0], [-2.818, -2.098, 40.04]], "species": ["O", "O", "O", "O", "O", "O", "O", "O", "O", "O", "O", "O", "Rh", "Rh", "Rh", "Rh", "Rh", "Rh", "O", "O", "O", "O", "Al", "Al", "Al", "Al", "O", "O", "O", "O", "O", "O", "O", "P", "Al", "O", "P", "P", "P", "P", "O", "In", "In", "In", "In", "In", "P", "P", "P", "P", "P", "Al", "Al", "Al", "Al", "Al", "P", "P", "P", "P", "P", "In", "In", "In", "In", "In", "P", "P", "P", "P", "P", "Al", "Al", "Al", "Al", "Al", "P", "P", "P", "P", "P", "In", "In", "In", "In", "In", "P", "P", "P", "P", "P", "Al", "Al", "Al", "Al", "Al", "P", "P", "P", "P", "P", "In", "In", "In", "In", "In", "P", "P", "P", "P", "P", "O", "O", "Al", "Al", "O", "Al", "O", "O", "O", "O", "Al", "O", "O", "Al", "O", "O", "Al", "O", "O", "Rh", "Rh", "Rh", "Rh", "Rh", "Rh", "O", "O", "O", "O", "O", "O", "O", "O", "O", "O", "O", "O", "Rh", "Rh", "Rh", "Rh", "Rh", "Rh", "O", "O", "O", "O", "O", "O", "O", "O", "O", "O", "O", "O", "Rh", "Rh", "Rh", "Rh", "Rh", "Rh", "O", "O", "O", "O", "O", "O", "O", "O", "O", "O", "O", "O", "Rh", "Rh", "Rh", "Rh", "Rh", "Rh", "O", "O", "O", "O", "O", "O", "O", "O", "O", "O", "O", "O", "Rh", "Rh", "Rh", "Rh", "Rh", "Rh"], "cartesian_positions_angstrom": [[-2.187, 9.22, -17.154], [0.564, 7.985, -17.141], [-1.438, 3.996, -17.12], [-4.807, 10.558, -17.138], [-6.814, 6.552, -17.095], [-4.163, 5.236, -17.086], [-6.494, 3.887, -16.584], [-4.492, 7.907, -16.562], [-3.697, 2.76, -16.233], [0.939, 5.419, -16.209], [-1.047, 1.438, -16.219], [-1.713, 6.776, -16.112], [-1.708, 10.413, -15.775], [-6.122, 7.596, -15.681], [-4.13, 11.642, -15.73], [-3.742, 6.433, -15.673], [1.095, 9.046, -15.61], [-0.923, 5.027, -15.539], [-0.722, 8.955, -14.757], [2.123, 7.549, -14.742], [0.151, 3.534, -14.632], [-2.735, 5.007, -14.599], [1.358, 6.049, -14.544], [-3.472, 3.461, -14.52], [-0.642, 2.019, -14.503], [-1.45, 7.469, -14.305], [-5.171, 3.48, -14.172], [-5.456, 8.842, -14.03], [-2.316, 2.238, -14.018], [-0.286, 6.186, -13.956], [-3.222, 7.728, -14.014], [-7.642, 4.722, -13.996], [-3.47, 10.055, -13.052], [-4.146, 8.684, -13.13], [-6.599, 3.593, -13.155], [-4.474, 8.1, -11.808], [-1.04, 7.988, -11.442], [1.191, 8.109, -11.433], [-5.363, 4.024, -11.259], [0.619, 4.06, -10.856], [-0.924, 4.045, -10.573], [1.845, 6.209, -9.87], [-6.142, 5.936, -9.967], [-1.9, 9.985, -9.955], [-1.854, 6.191, -9.814], [-2.099, 1.85, -9.72], [-4.029, 9.996, -8.478], [-4.019, 6.069, -8.441], [-0.041, 1.944, -8.243], [-4.069, 2.046, -8.165], [-0.011, 6.021, -8.09], [-4.02, 8.036, -7.088], [-3.997, 11.944, -7.035], [-4.018, 4.095, -7.021], [-0.012, 3.964, -6.934], [0.012, 8.066, -6.889], [-6.02, 4.019, -5.706], [2.032, 3.997, -5.707], [2.051, 8.013, -5.672], [-2.032, 4.02, -5.678], [-2.051, 8.035, -5.693], [-2.006, 10.03, -4.14], [-6.018, 6.018, -4.14], [2.006, 6.018, -4.14], [-2.006, 2.006, -4.14], [-2.006, 6.018, -4.14], [0.0, 10.03, -2.588], [-4.012, 6.018, -2.588], [-4.012, 10.03, -2.588], [0.0, 2.006, -2.588], [0.0, 6.018, -2.588], [-4.012, 4.012, -1.294], [-4.012, 8.024, -1.294], [0.0, 0.0, -1.294], [0.0, 4.012, -1.294], [0.0, 8.024, -1.294], [-6.018, 4.012, 0.0], [2.006, 4.012, 0.0], [2.006, 8.024, 0.0], [-2.006, 4.012, 0.0], [-2.006, 8.024, 0.0], [-2.006, 10.03, 1.552], [-6.018, 6.018, 1.552], [2.006, 6.018, 1.552], [-2.006, 2.006, 1.552], [-2.006, 6.018, 1.552], [0.0, 10.03, 3.104], [-4.012, 6.018, 3.104], [-4.012, 10.03, 3.104], [0.0, 2.006, 3.104], [0.0, 6.018, 3.104], [-4.012, 4.012, 4.398], [-4.012, 8.024, 4.398], [0.0, 0.0, 4.398], [0.0, 4.012, 4.398], [0.0, 8.024, 4.398], [-5.983, 3.928, 5.732], [1.993, 4.125, 5.666], [2.011, 8.047, 5.694], [-2.006, 3.962, 5.78], [-2.029, 8.14, 5.663], [-1.877, 6.117, 7.068], [-1.85, 1.94, 7.41], [-6.238, 6.074, 7.017], [-2.007, 10.004, 7.462], [1.878, 6.103, 7.327], [-4.16, 9.77, 8.762], [0.09, 9.577, 8.807], [0.271, 1.559, 8.857], [-0.24, 6.143, 8.995], [-3.84, 5.967, 9.191], [-4.013, 4.511, 9.527], [-0.573, 4.727, 9.652], [0.4, 3.418, 10.253], [0.226, 7.887, 10.605], [-3.704, 6.855, 10.442], [-3.829, 3.03, 10.776], [1.847, 4.019, 11.031], [-1.472, 10.807, 11.34], [3.823, 8.153, 11.411], [1.113, 9.497, 11.403], [-4.534, 8.483, 10.654], [-0.43, 2.893, 11.787], [1.33, 6.922, 11.783], [-6.556, 4.001, 11.935], [-3.844, 9.314, 11.993], [-1.092, 7.992, 11.877], [-1.25, 1.369, 12.023], [-5.769, 5.526, 11.958], [-3.058, 4.187, 11.925], [3.181, 6.84, 12.839], [-2.052, 9.526, 12.867], [-4.024, 5.638, 12.944], [1.367, 3.047, 12.906], [-1.359, 4.37, 12.965], [0.534, 8.271, 13.034], [-4.919, 7.178, 13.732], [-2.963, 11.208, 13.547], [2.454, 8.574, 13.616], [-2.268, 5.846, 13.757], [0.405, 4.537, 13.75], [-0.366, 9.781, 13.809], [-2.641, 8.439, 14.353], [2.687, 5.765, 14.362], [0.718, 1.806, 14.281], [-1.994, 3.01, 14.173], [-4.667, 4.424, 14.268], [0.03, 7.097, 14.419], [-3.724, 2.961, 15.183], [-1.716, 6.966, 15.249], [-6.391, 4.328, 15.202], [-4.382, 8.312, 15.224], [-1.01, 1.661, 15.23], [0.97, 5.622, 15.248], [-1.462, 10.843, 16.065], [-3.461, 6.828, 16.088], [3.896, 8.147, 16.049], [1.902, 4.139, 16.085], [1.225, 9.487, 16.048], [-0.782, 5.484, 16.106], [-3.105, 4.163, 16.597], [-1.112, 8.174, 16.657], [-5.8, 5.483, 16.643], [-3.787, 9.503, 16.644], [-0.446, 2.827, 16.655], [1.561, 6.818, 16.661], [-4.047, 5.631, 17.503], [-2.037, 9.66, 17.51], [1.303, 2.965, 17.512], [3.312, 6.982, 17.503], [-1.379, 4.302, 17.519], [0.638, 8.323, 17.508], [-0.282, 9.826, 18.356], [-2.305, 5.792, 18.375], [-2.966, 11.15, 18.355], [-4.976, 7.12, 18.37], [2.389, 8.473, 18.355], [0.377, 4.454, 18.375], [-4.631, 4.45, 18.942], [-2.625, 8.47, 18.947], [0.713, 1.791, 18.953], [2.725, 5.806, 18.946], [-1.973, 3.122, 18.95], [0.038, 7.146, 18.949], [-3.712, 2.968, 19.816], [-1.708, 6.979, 19.815], [-6.383, 4.296, 19.79], [-4.377, 8.308, 19.798], [-1.048, 1.627, 19.793], [0.964, 5.648, 19.796], [-1.464, 10.801, 20.621], [-3.477, 6.772, 20.629], [3.896, 8.152, 20.636], [1.886, 4.137, 20.63], [1.202, 9.464, 20.622], [-0.801, 5.452, 20.626], [-3.145, 4.096, 21.325], [-1.133, 8.127, 21.31], [-5.794, 5.423, 21.26], [-3.775, 9.464, 21.256], [-0.498, 2.788, 21.256], [1.528, 6.817, 21.259], [-4.04, 5.635, 22.123], [-2.013, 9.68, 22.107], [1.289, 2.944, 22.034], [3.314, 6.982, 22.059], [-1.375, 4.324, 22.103], [0.638, 8.354, 22.111]]}}], "notes_on_the_results": {"notes": ["in its cell the two crystals have mixed, so the interface isn't abrupt: the barrier there is that of the mixed layer found, and not of the contact's own crystal and face, and the interface energy includes the heat of that reaction, as far as this thin cell and short search let it go", "the search could add or remove atoms at the chemical potentials given, as if from a reservoir, and the interface energy includes what that gained; had the two crystals been their only source, with pure elements left over or the alloy's proportions shifted, the same cells would give −3.13 J/m², or less if those elements reacted in turn", "along (001) this ordered alloy is a stack of pure planes, and the search tried only three of each face's four endings, so which parent compound's layer meets the contact, and a surplus of up to a plane, may come from that limit or from only a slight preference"]}, "run_times": ["structure search with the learned potential PET-MAD, 5 runs (181 to 208 atoms): 1,165 to 1,988 s each on 16 vCPUs (AMD EPYC).", "r²SCAN relaxation of a contact's cell in our DFT code (208 atoms): 566 s on 16 vCPUs (AMD EPYC).", "r²SCAN single point of the bulk semiconductor in our DFT code (4 atoms): 6 s on 16 vCPUs (Intel Xeon).", "r²SCAN single points of the bulk references in our DFT code, 7 runs (1 to 6 atoms): 3 to 19 s each on 8 vCPUs (AMD EPYC, Intel Xeon).", "r²SCAN single point of a contact's cell in our DFT code (208 atoms): 140 s on 32 vCPUs (AMD EPYC)."]}